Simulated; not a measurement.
{"formula": "Cs4ThO4", "space_group": "C2/m", "property": "electric field gradients and quadrupole couplings", "method": {"name": "r²SCAN+rVV10", "program": "dft", "known_error": "In our tests on 74 crystals, 83 quadrupole couplings of various elements lay typically 10% from the measured ones, and within 25% four times in five, though small ones can be far off."}, "notes": ["The gradients are for atoms at rest. Vzz is the tensor's principal value of largest size. A coupling is the size of eQVzz/h, for the isotope's tabulated quadrupole moment Q (Stone, IAEA, INDC(NDS)-0833, 2021). A site's number counts its element's sites in the structure's order.", "Spin–orbit coupling is left out, which can move the gradients at and beside Th. In our tests it moved some heavy elements' by next to nothing, and Bi's in Bi₂Se₃ by over half.", "We haven't compared a gradient at Th with measurement, so the known error doesn't cover it.", "The remaining notes are on the crystal's structure and ground state.", "The gap in r²SCAN+rVV10 is typically 20 to 30% too narrow, by our tests.", "With spin–orbit coupling a gap in r²SCAN+rVV10 is usually too narrow, so it needn't be nearer the real one than the gap without."], "caution": "Some of these results are doubtful; see the notes after them.", "values": {"sites": {"Cs1": {"Vzz_1e21_V_per_m2": -16.3, "asymmetry": 0.82, "isotope": "133Cs", "quadrupole_coupling_size_MHz": 1.35, "highest_NQR_line_MHz": 0.268}, "Cs2": {"Vzz_1e21_V_per_m2": -12.4, "asymmetry": 0.36, "isotope": "133Cs", "quadrupole_coupling_size_MHz": 1.03, "highest_NQR_line_MHz": 0.218}, "Th": {"Vzz_1e21_V_per_m2": 55.5, "asymmetry": 0.1, "isotope": "229Th", "quadrupole_coupling_size_MHz": 4172, "highest_NQR_line_MHz": 1249}, "O1": {"Vzz_1e21_V_per_m2": 1.36, "asymmetry": 0.33, "Vzz_axis": "at 89° to its shortest bond (to Th)", "isotope": "17O", "quadrupole_coupling_size_MHz": 0.84, "highest_NQR_line_MHz": 0.247}, "O2": {"Vzz_1e21_V_per_m2": -0.36, "asymmetry": 0.33, "Vzz_axis": "at 83° to its shortest bond (to Th)", "isotope": "17O", "quadrupole_coupling_size_MHz": 0.224, "highest_NQR_line_MHz": 0.066}}}, "structure": {"cell": {"a": 13.666, "b": 3.805, "c": 9.997, "beta": 120.59}, "sites": [["Cs", "4i", 0.2028, 0, 0.8019], ["Cs", "4i", 0.3978, 0, 0.6053], ["Th", "2a", 0, 0, 0], ["O", "4i", 0.1553, 0, 0.2449], ["O", "4i", 0.4262, 0, 0.0684]], "relaxed_in": "r²SCAN+rVV10", "starting_structure": "a calculated one from the Alexandria database"}, "ground_state": {"method": "r²SCAN+rVV10", "program": "dft", "energy_above_hull_meV_per_atom": 0, "magnetic_order": "none"}, "notes_on_the_results": {"notes": ["By Löwdin's projections, O1's p orbital along the axis of Vzz holds 1.61 electrons, and the two across it 1.63 each on average; O2's p orbital along the axis of Vzz holds 1.64 electrons, and the two across it 1.62 each on average. These counts move charge from anions to cations, so they compare only between sites with like neighbours, and to about 0.03 electron. In our tests an imbalance of under 0.2 electron followed the gradient poorly.", "Where the asymmetry is near 1, Vzz's sign and axis say little.", "The remaining notes are on the crystal's structure and ground state.", "The crystal's strongest bonds, judged by their lengths, formed layers before its relaxation, and now form a three-dimensional network."]}, "run_times": {"this_property": ["r²SCAN+rVV10 single point with electric field gradients (9 atoms, 200 k-points): 10 s on 16 vCPUs (Intel Xeon).", "r²SCAN+rVV10 single point (9 atoms, 200 k-points): 10 s on 16 vCPUs (Intel Xeon).", "Together these used 5.3 vCPU-minutes."]}}